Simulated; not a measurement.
{"formula": "Ba3RhAg", "space_group": "P2_1/m", "property": "relaxed structure and formation energy", "method": {"name": "r²SCAN", "program": "dft", "known_error": "On alloys and other crystals with few anions or none in our tests, it missed measured formation enthalpies by 0.05 eV per atom and volumes by 1.5% on average. Its competing phases and elements may have used any of our builds. Put on one zero, their energies agreed within 0.13 meV per atom in nine of ten, but about one magnetic run in fifty ended in another state."}, "notes": ["A learned potential took the relaxation's first steps, and DFT finished it. No distortion of lower symmetry was looked for, except any that an order of spins or orbitals brings, so the crystal may be unstable against one.", "The hull is built from a list of measured and predicted phases of these elements, in the same method. Most of those were relaxed by a learned potential and then loosely by DFT, which in a few left the potential's cell as it was.", "In our tests the cohesive energies of 22 transition metals missed by 0.4 eV per atom on average, and a compound carries its elements' errors in proportion.", "The states at the Fermi level are averaged over about 0.1 eV.", "A label such as Ba1 counts that element's sites, in the structure's order.", "The formation energy is relative to bcc Ba, fcc Rh and fcc Ag.", "Our list of phases has no other structure of this formula, so none was compared."], "values": {"formation_energy_eV_per_atom": -0.206, "energy_above_hull_meV_per_atom": 38, "cohesive_energy_eV_per_atom": 3.09, "band_gap_eV": 0.0, "states_at_fermi_level_per_eV_per_atom": 0.44, "unenhanced_sommerfeld_coefficient_mJ_per_K2_per_mol_of_atoms": 1.04, "density_g_per_cm3": 5.18, "volume_Å3_per_atom": 39.93, "magnetic_order": "none", "dimensions_of_bonding": 3, "is_polar": false, "nearest_neighbours_Å": {"Ba–Rh": 2.71, "Ba–Ag": 3.48}, "neighbours": {"Ba1": "3 Rh (2 at 3.18 and 1 at 3.29 Å) and 2 Ag at 3.56 Å", "Ba2": "1 Rh at 2.71 Å and 2 Ag at 3.54 Å", "Ba3": "2 Rh at 3.05 Å (96° apart) and 3 Ag (2 at 3.48 and 1 at 3.72 Å)", "Rh": "6 Ba (1 at 2.71 and 5 at 3.05 to 3.29 Å) [octahedron, uneven bonds, angles 82 to 97°]", "Ag": "7 Ba at 3.48 to 3.72 Å"}, "lowest_mixture_of_other_formulas": [{"formula": "Ba3Rh", "space_group": "C2/m", "share_of_atoms": 0.6, "formation_energy_eV_per_atom": -0.224, "structure_is_by_analogy": true}, {"formula": "BaAg2", "space_group": "P6/mmm", "share_of_atoms": 0.3, "formation_energy_eV_per_atom": -0.291, "structure_is_from": "the Materials Project"}, {"formula": "BaRh", "space_group": "R-3m", "share_of_atoms": 0.1, "formation_energy_eV_per_atom": -0.223, "structure_is_from": "Alexandria"}], "energy_above_that_mixture_meV_per_atom": 38}, "structure": {"cell": {"a": 9.228, "b": 4.522, "c": 9.776, "beta": 101.88}, "sites": [["Ba", "2e", 0.0659, 0.25, 0.3381], ["Ba", "2e", 0.2539, 0.25, 0.9626], ["Ba", "2e", 0.6135, 0.25, 0.3655], ["Rh", "2e", 0.1798, 0.25, 0.68], ["Ag", "2e", 0.6718, 0.25, 0.7533]], "relaxed_in": "r²SCAN", "before_relaxation": {"source": "a calculated one from the Alexandria database", "space_group": "P2_1/m", "cell": {"a": 8.889, "b": 4.664, "c": 9.878, "beta": 98.35}, "sites": [["Ba", "2e", 0.075, 0.25, 0.3339], ["Ba", "2e", 0.2688, 0.25, 0.954], ["Ba", "2e", 0.6182, 0.25, 0.381], ["Rh", "2e", 0.1706, 0.25, 0.6605], ["Ag", "2e", 0.6415, 0.25, 0.7745]]}}, "notes_on_the_results": {"notes": ["The BaAg₂ in the mixture lies 7 meV per atom below a measured form, which is in space group Imma (COD 2009180).", "No lower state came from starting with parallel spins."]}, "run_times": {"relaxation_and_ground_state": ["The learned potential PET-MAD, first guess at the structure, which DFT may not use (10 atoms): 15 s on 4 vCPUs (AMD EPYC).", "r²SCAN single point, 2 runs (10 atoms): 17 s (90 k-points, light settings) and 22 s (24 k-points, spin-polarised) on 4 vCPUs (AMD EPYC).", "r²SCAN single point, 2 runs (10 atoms, 90 k-points, spin-polarised, light settings): 9 to 14 s each on 16 vCPUs (AMD EPYC).", "r²SCAN relaxation, 2 runs (10 atoms): 23 s (96 k-points, 8 steps) and 41 s (224 k-points, 10 steps) on 16 vCPUs (AMD EPYC).", "r²SCAN single point with band energies (10 atoms, 120 k-points, bands at 184 k-points): 26 s on 16 vCPUs (AMD EPYC).", "Together these used 34 vCPU-minutes."]}}